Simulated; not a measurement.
{"subject": "A step of wet etching: the Hf–O bond of Hf(OH)₃–OHf(OH)₃, attacked in water by F⁻, with 1 further water molecule", "context": "The cluster is a free molecule that stands for one site of HfO₂, with no lattice to hold it. A metal starts with at most four neighbours here, fewer than it has in many solids, and so may react far more easily than its film. Its levels include its uptake of water, which is taken to be fast, so they aren't like for like with a nonmetal's. It can take up only the case's own few waters, which it shares with any second metal, so it may still have too few. The etchant is met in ammonium fluoride and buffered HF. Clusters and etchants are crossed systematically, so this needn't be a workable etch, and one step's rate isn't a film's etch rate.", "cluster_smiles": "[OH][Hf]([OH])([OH])[O:2][Hf:1]([OH])([OH])[OH]", "etchant_smiles": "[F-:3]", "numbered_atoms": "1 is the centre, 2 leaves it, and 3 or an atom like it attacks. Protons on N, O, S and halogens are free to move, so the names are of the starting forms.", "total_charge": -1, "method": {"search": "A learned potential (OrbMol-v2), with a correction for the solvent that we fitted to DFT, searched at random for the complexes, intermediates and saddles, with protons passing directly or by way of the other molecules. It kept only paths on which the named etchant breaks the named bond, though a water may bind the centre too, and which leave the cluster's other bonds whole. So an attack by another of the molecules, on another bond or on a capping group may be faster. It also left out structures with a further bridge to a metal, which can be much lower. Most of that search ran on a quicker network that we taught to copy the potential, which then refined the lowest. A second search tried more of the waters on each metal, and other ways of sharing them and their protons, at the minima and saddles of the likelier paths, and a third did so again at those that then seemed to decide the barrier. DFT converged those that seemed clearly lower, and ωB97M-V chose among them. B3LYP-D4 binds each of a metal's ligands about 10 kJ/mol more weakly than ωB97M-V. That, and its liking for H₃O⁺, were then allowed for in choosing those forms, the paths and the side wells. All structures are closed shells, so no path by way of radicals, or of the solid's own electrons and holes, was searched.", "structures_and_vibrations": "B3LYP-D4 in PySCF, in a C-PCM continuum of water with SMD's radii (but at least 2 Å for metals), then converged the lowest candidates, followed each saddle downhill to both its ends by relaxations in short steps, and gave the vibrations, by differences of its forces. Its basis is def2-SVP on H to F, and def2-TZVP on heavier atoms without the main groups' f functions, with diffuse functions on N, chalcogens and halogens. Every structure, vibration and energy here is from DFT or beyond. ", "energies": "Final energies are single points by PySCF, in the def2-TZVPD basis with density fitting, in SMD's continuum of water at 25 °C, with SMD18's radii for Br and I and at least 2 Å for each metal. Elements past Kr have def2's scalar-relativistic core potentials, and there is no other relativity, no spin–orbit coupling and no counterpoise correction. The second continuum is C-PCM, with 1.2 times the van der Waals radii (1.32 Å for H, and at least 2.4 Å for metals) and no surface tensions. The values in a vacuum are on the same structures. There most ions with two or more negative charges don't bind their last electrons, which only the basis holds in. CCSD(T) is a composite estimate of its basis limit in a vacuum, with ωB97M-V's solvation energy added: Hartree–Fock in quadruple zeta, MP2's correlation extrapolated from triple and quadruple zeta (both by PySCF), and Psi4's DLPNO-CCSD(T) less its local MP2 in triple zeta, with its normal cut-offs, but for a tight one on pairs and looser ones on triples. The bases are jun-cc-pV(n+d)Z for H, B to F and Al to Cl, cc-pwCVnZ for the d block, and aug-cc-pwCVnZ less its highest diffuse shell for the heavier p block, with core potentials from Cu on. The d block's outer cores and the heavier p block's d shells are correlated, and other cores are frozen. On 14 small reactions of ours, the local approximation was 0.014 eV (0.6% of their mean size) from canonical CCSD(T) on average, and at most 0.04 eV (3%), and bound every complex a little too weakly.", "charges_and_bond_orders": "Charges, Wiberg's bond orders (both in intrinsic atomic orbitals) and frontier levels are ωB97M-V's in SMD. Atoms are numbered by their lines in that point's own structure, and angles are in degrees.", "free_energies": "A free energy adds to each method's energy the zero-point and thermal terms of a rigid rotor and harmonic oscillator, with Grimme's free-rotor entropy for soft modes, at 1 mol/L. Each state is the lowest arrangement that was found for it, with no symmetry number or entropy of conformers, so values are for one bond. Changes of conformer and of hydrogen bonds, the moves of protons away from an intermediate's centre or within the reactants' and products' complexes, and a metal's uptake of water are all taken to be fast.", "barriers_and_rates": "The barrier is the largest rise in free energy along the path, from the separate reactants, their complex, or any intermediate that is reached before that rise's top. B3LYP-D4, with estimated thermal terms, judges which minima off the path are so reached. But where such a minimum seemed deep enough to raise the barrier, and its way in lay within about 30 kJ/mol of that top, ωB97M-V at 25 °C settles it for all methods. Every method's barrier is along the path that is lowest by ωB97M-V, which needn't be its own lowest. Rates are Eyring's, with no tunnelling or recrossing. The continuum is that of pure water at 25 °C at every temperature, which is a rough stand-in for a hot or concentrated bath, and its own entropy is counted in the energy. Bringing molecules together costs a gas's entropy here, so a barrier from the separate reactants probably grows too fast with temperature, by roughly 15 kJ/mol in 100 K, and these rates give no reliable activation energy."}, "known_errors": "These calculations missed their check against measurements, in every method. On 31 measured rates of molecules in water, ωB97M-V's barriers are 13 kJ/mol (17%) off on average, which is over a hundredfold in rate. It orders 49 of 53 clearly different pairs of molecules' rates rightly, but its differences are about as far off as the measured ones are large. Against 19 etch rates of Si, Ge and their compounds, each taken as one site's barrier, it's 27 kJ/mol (30%) off, and orders only 16 of 21 clear pairs rightly, so it doesn't predict selectivities. Its 22 activation energies are 30 kJ/mol (51%) too low on average. No molecule tested an oxidation, fluoride's attack on Si, or any bond of Si or Ge but Si–O, and nothing tested HfO₂, ZrO₂, a low-k film or any III–V compound but AlN. For metals, ωB97M-V's barriers are 15 kJ/mol (29%) too low on average for eight exchanges on dissolved Al and Ga. Against nine etch rates of metals' oxides they are 44 (54%) too low, and order only 8 of 14 clear pairs rightly. The continuum alone hydrates a small ion too weakly, so with few waters the separate reactants lie too high, by tens of kJ/mol where there are none, and the levels above them are too low. The barrier can still be much higher, with so little water to carry a proton or hydrate the group that leaves. In our own tests, three new searches in place of the one, with an earlier and less thorough way of following them up, moved 102 barriers by 4 kJ/mol (6%) on average, 13 of them by over 10, and by at most 26. Converging and vibrating the structures again in a triple-zeta basis on every atom moved 21 smaller cases' barriers by 1.2 kJ/mol (1.4%) on average, and by at most 4. The forces leave out the grid's response. Adding it, on a finer grid, moved 34 structures' free energies by 0.3 kJ/mol on average (0.4% of a typical barrier), and by at most 3.", "separate_reactants": {"about": "The zero of every level is the cluster alone at 1 mol/L, and the etchant together with its waters at 1 mol/L, each in the continuum. Its metal has taken up no more water there, so the other levels include any that it then binds.", "cluster": {"centre": "Hf6", "centre's_charge": 1.86, "centre's_neighbours": [{"atoms": "Hf6–O5", "group": "O(Hf), which leaves", "length_ang": 1.968, "bond_order": 0.92, "charge": -0.86, "hydrogen_bonds_accepted": 0}, {"atoms": "Hf6–O7", "group": "OH", "length_ang": 1.984, "bond_order": 0.88, "charge": -0.87, "hydrogen_bonds_accepted": 0, "angle_from_the_leaving_atom": 113}, {"atoms": "Hf6–O8", "group": "OH", "length_ang": 2.009, "bond_order": 0.8, "charge": -0.87, "hydrogen_bonds_accepted": 1, "angle_from_the_leaving_atom": 103}, {"atoms": "Hf6–O9", "group": "OH", "length_ang": 1.998, "bond_order": 0.85, "charge": -0.88, "hydrogen_bonds_accepted": 0, "angle_from_the_leaving_atom": 109}], "highest_filled_eV": -10.87, "lowest_empty_eV": 0.514}, "etchant_with_its_waters": {"molecules": "F⁻ + H₂O", "highest_filled_eV": -10.599}}, "mechanism": "binding first: the metal takes a new group, beside its waters or in place of one, and the bond breaks afterwards", "lowest_path_found": [{"point": "the reactants' complex", "molecules": "Hf₂H₈O₈ + F⁻", "free_energy_at_25_C_kJ_per_mol": {"ωB97M-V": -37.4, "PBE0-D3(BJ)": -31.6, "r²SCAN-D4": -44.3, "LC-ωPBE-D3(BJ)": -31.0, "ωB97M-V in C-PCM": -55.5}, "energy_without_thermal_terms_by_ωB97M-V_kJ_per_mol": -99.5, "centre": "Hf6", "centre's_charge": 1.82, "centre's_neighbours": [{"atoms": "Hf6–O5", "group": "O(Hf), which leaves", "length_ang": 1.971, "bond_order": 0.91, "charge": -0.88, "hydrogen_bonds_accepted": 0}, {"atoms": "Hf6–O7", "group": "OH", "length_ang": 2.006, "bond_order": 0.85, "charge": -0.88, "hydrogen_bonds_accepted": 0, "angle_from_the_leaving_atom": 113}, {"atoms": "Hf6–O8", "group": "OH", "length_ang": 2.009, "bond_order": 0.81, "charge": -0.9, "hydrogen_bonds_accepted": 0, "angle_from_the_leaving_atom": 106}, {"atoms": "Hf6–O9", "group": "OH", "length_ang": 1.976, "bond_order": 0.91, "charge": -0.9, "hydrogen_bonds_accepted": 0, "angle_from_the_leaving_atom": 110}]}, {"point": "saddle 1", "what": "Between the two ends of its descents, Hf6–F10 forms.", "unstable_mode_per_cm": "80i", "that_mode_mostly_changes": ["Hf6–F10"], "free_energy_at_25_C_kJ_per_mol": {"ωB97M-V": -33.5, "PBE0-D3(BJ)": -26.9, "r²SCAN-D4": -39.0, "LC-ωPBE-D3(BJ)": -28.0, "ωB97M-V in C-PCM": -65.1}, "energy_without_thermal_terms_by_ωB97M-V_kJ_per_mol": -84.3, "centre": "Hf6", "centre's_charge": 1.82, "centre's_neighbours": [{"atoms": "Hf6–O5", "group": "O(Hf), which leaves", "length_ang": 1.956, "bond_order": 0.93, "charge": -0.87, "hydrogen_bonds_accepted": 0}, {"atoms": "Hf6–O7", "group": "OH", "length_ang": 1.997, "bond_order": 0.88, "charge": -0.86, "hydrogen_bonds_accepted": 0, "angle_from_the_leaving_atom": 111}, {"atoms": "Hf6–O8", "group": "OH", "length_ang": 2.007, "bond_order": 0.82, "charge": -0.9, "hydrogen_bonds_accepted": 0, "angle_from_the_leaving_atom": 111}, {"atoms": "Hf6–O9", "group": "OH", "length_ang": 2.005, "bond_order": 0.83, "charge": -0.93, "hydrogen_bonds_accepted": 0, "angle_from_the_leaving_atom": 110}, {"atoms": "Hf6–F10", "group": "F", "length_ang": 3.177, "bond_order": 0.06, "charge": -0.72, "hydrogen_bonds_accepted": 2, "angle_from_the_leaving_atom": 80}]}, {"point": "intermediate 1", "what": "an intermediate with the bond whole, and a new group other than water on the metal", "molecules": "Hf₂H₈O₈F⁻", "free_energy_at_25_C_kJ_per_mol": {"ωB97M-V": -105.7, "PBE0-D3(BJ)": -90.0, "r²SCAN-D4": -106.1, "LC-ωPBE-D3(BJ)": -97.6, "ωB97M-V in C-PCM": -148.8}, "energy_without_thermal_terms_by_ωB97M-V_kJ_per_mol": -164.2, "centre": "Hf6", "centre's_charge": 1.78, "centre's_neighbours": [{"atoms": "Hf6–O5", "group": "O(Hf), which leaves", "length_ang": 1.992, "bond_order": 0.84, "charge": -0.88, "hydrogen_bonds_accepted": 0}, {"atoms": "Hf6–O7", "group": "OH", "length_ang": 2.097, "bond_order": 0.61, "charge": -0.87, "hydrogen_bonds_accepted": 1, "angle_from_the_leaving_atom": 89}, {"atoms": "Hf6–O8", "group": "OH", "length_ang": 2.047, "bond_order": 0.74, "charge": -0.93, "hydrogen_bonds_accepted": 0, "angle_from_the_leaving_atom": 119}, {"atoms": "Hf6–O9", "group": "OH", "length_ang": 2.046, "bond_order": 0.74, "charge": -0.93, "hydrogen_bonds_accepted": 0, "angle_from_the_leaving_atom": 119}, {"atoms": "Hf6–F10", "group": "F", "length_ang": 2.034, "bond_order": 0.61, "charge": -0.62, "hydrogen_bonds_accepted": 0, "angle_from_the_leaving_atom": 95}], "imaginary_modes_counted_as_real_per_cm": ["21i"]}, {"point": "saddle 2", "what": "Between the two ends of its descents, H19 moves from O11 to O5.", "unstable_mode_per_cm": "1294i", "that_mode_mostly_changes": ["O11–H19", "O5–H19"], "free_energy_at_25_C_kJ_per_mol": {"ωB97M-V": -47.4, "PBE0-D3(BJ)": -38.2, "r²SCAN-D4": -55.1, "LC-ωPBE-D3(BJ)": -43.6, "ωB97M-V in C-PCM": -87.1}, "energy_without_thermal_terms_by_ωB97M-V_kJ_per_mol": -95.2, "centre": "Hf6", "centre's_charge": 1.8, "centre's_neighbours": [{"atoms": "Hf6–O5", "group": "OH(Hf), which leaves", "length_ang": 2.061, "bond_order": 0.67, "charge": -0.88, "hydrogen_bonds_accepted": 0}, {"atoms": "Hf6–O7", "group": "OH", "length_ang": 2.037, "bond_order": 0.76, "charge": -0.92, "hydrogen_bonds_accepted": 0, "angle_from_the_leaving_atom": 92}, {"atoms": "Hf6–O8", "group": "OH", "length_ang": 2.05, "bond_order": 0.71, "charge": -0.88, "hydrogen_bonds_accepted": 1, "angle_from_the_leaving_atom": 89}, {"atoms": "Hf6–O9", "group": "OH", "length_ang": 2.035, "bond_order": 0.77, "charge": -0.92, "hydrogen_bonds_accepted": 0, "angle_from_the_leaving_atom": 93}, {"atoms": "Hf6–F10", "group": "F", "length_ang": 2.037, "bond_order": 0.61, "charge": -0.62, "hydrogen_bonds_accepted": 0, "angle_from_the_leaving_atom": 179}], "other_changing_bonds": [{"atoms": "O5–H19", "length_ang": 1.215, "bond_order": 0.39}, {"atoms": "O11–H19", "length_ang": 1.224, "bond_order": 0.4}], "other_imaginary_modes_counted_as_real_per_cm": ["54i"]}, {"point": "intermediate 2", "what": "an intermediate with the bond whole, and a new group other than water on the metal", "molecules": "Hf₂H₈O₈F⁻", "free_energy_at_25_C_kJ_per_mol": {"ωB97M-V": -107.7, "PBE0-D3(BJ)": -88.2, "r²SCAN-D4": -104.8, "LC-ωPBE-D3(BJ)": -98.8, "ωB97M-V in C-PCM": -141.6}, "energy_without_thermal_terms_by_ωB97M-V_kJ_per_mol": -170.0, "centre": "Hf6", "centre's_charge": 1.83, "centre's_neighbours": [{"atoms": "Hf6–O5", "group": "OH(Hf), which leaves", "length_ang": 2.16, "bond_order": 0.49, "charge": -0.82, "hydrogen_bonds_accepted": 0}, {"atoms": "Hf6–O7", "group": "OH", "length_ang": 2.03, "bond_order": 0.78, "charge": -0.91, "hydrogen_bonds_accepted": 0, "angle_from_the_leaving_atom": 88}, {"atoms": "Hf6–O8", "group": "OH", "length_ang": 2.042, "bond_order": 0.72, "charge": -0.89, "hydrogen_bonds_accepted": 1, "angle_from_the_leaving_atom": 86}, {"atoms": "Hf6–O9", "group": "OH", "length_ang": 2.007, "bond_order": 0.82, "charge": -0.92, "hydrogen_bonds_accepted": 0, "angle_from_the_leaving_atom": 89}, {"atoms": "Hf6–F10", "group": "F", "length_ang": 2.01, "bond_order": 0.66, "charge": -0.59, "hydrogen_bonds_accepted": 0, "angle_from_the_leaving_atom": 178}]}, {"point": "saddle 3", "what": "Between the two ends of its descents, Hf6–O5 breaks.", "unstable_mode_per_cm": "86i", "that_mode_mostly_changes": ["O5–Hf6"], "free_energy_at_25_C_kJ_per_mol": {"ωB97M-V": -43.5, "PBE0-D3(BJ)": -29.5, "r²SCAN-D4": -46.0, "LC-ωPBE-D3(BJ)": -34.3, "ωB97M-V in C-PCM": -71.4}, "energy_without_thermal_terms_by_ωB97M-V_kJ_per_mol": -107.5, "centre": "Hf6", "centre's_charge": 1.76, "centre's_neighbours": [{"atoms": "Hf6–O5", "group": "OH(Hf), which leaves", "length_ang": 2.881, "bond_order": 0.11, "charge": -0.85, "hydrogen_bonds_accepted": 0}, {"atoms": "Hf6–O7", "group": "OH", "length_ang": 2.074, "bond_order": 0.67, "charge": -0.89, "hydrogen_bonds_accepted": 1, "angle_from_the_leaving_atom": 88}, {"atoms": "Hf6–O8", "group": "OH", "length_ang": 2.006, "bond_order": 0.85, "charge": -0.87, "hydrogen_bonds_accepted": 0, "angle_from_the_leaving_atom": 170}, {"atoms": "Hf6–O9", "group": "OH", "length_ang": 2.075, "bond_order": 0.67, "charge": -0.92, "hydrogen_bonds_accepted": 1, "angle_from_the_leaving_atom": 65}, {"atoms": "Hf6–F10", "group": "F", "length_ang": 2.031, "bond_order": 0.61, "charge": -0.62, "hydrogen_bonds_accepted": 0, "angle_from_the_leaving_atom": 80}, {"atoms": "Hf6–O11", "group": "OH", "length_ang": 2.086, "bond_order": 0.65, "charge": -0.9, "hydrogen_bonds_accepted": 1, "angle_from_the_leaving_atom": 81}]}, {"point": "the products' complex", "molecules": "HfH₄O₄F⁻ + HfH₄O₄", "free_energy_at_25_C_kJ_per_mol": {"ωB97M-V": -49.7, "PBE0-D3(BJ)": -44.2, "r²SCAN-D4": -55.1, "LC-ωPBE-D3(BJ)": -43.9, "ωB97M-V in C-PCM": -70.3}, "energy_without_thermal_terms_by_ωB97M-V_kJ_per_mol": -111.4, "centre": "Hf6", "centre's_charge": 1.82, "centre's_neighbours": [{"atoms": "Hf6–O5", "group": "OH(Hf), which leaves", "length_ang": 4.015, "bond_order": 0, "charge": -0.91, "hydrogen_bonds_accepted": 0}, {"atoms": "Hf6–O7", "group": "OH", "length_ang": 2.074, "bond_order": 0.67, "charge": -0.89, "hydrogen_bonds_accepted": 1}, {"atoms": "Hf6–O8", "group": "OH", "length_ang": 2.026, "bond_order": 0.8, "charge": -0.9, "hydrogen_bonds_accepted": 0}, {"atoms": "Hf6–O9", "group": "OH", "length_ang": 2.045, "bond_order": 0.72, "charge": -0.88, "hydrogen_bonds_accepted": 1}, {"atoms": "Hf6–F10", "group": "F", "length_ang": 2.035, "bond_order": 0.61, "charge": -0.62, "hydrogen_bonds_accepted": 0}, {"atoms": "Hf6–O11", "group": "OH", "length_ang": 2.052, "bond_order": 0.71, "charge": -0.88, "hydrogen_bonds_accepted": 1}]}], "barrier": {"at_25_C_kJ_per_mol": {"ωB97M-V": 64.2, "PBE0-D3(BJ)": 60.5, "r²SCAN-D4": 60.0, "LC-ωPBE-D3(BJ)": 64.5, "ωB97M-V in C-PCM": 78.5}, "range_over_the_methods_kJ_per_mol": 18.5, "that_range_as_percent_of_ωB97M-V's_barrier": 29, "by_ωB97M-V_it_runs": "from intermediate 2 to saddle 3", "its_parts_by_ωB97M-V_kJ_per_mol": {"energy_in_a_vacuum": 57.7, "the_continuum": 4.8, "zero_point_energy": -1.2, "thermal_enthalpy": -2.9, "minus_T_times_entropy": 5.7}, "the_same_rise_by_the_structures'_B3LYP-D4_kJ_per_mol": 61.3}, "rates": [{"celsius": 25, "barrier_by_ωB97M-V_kJ_per_mol": 64.2, "log10_of_the_rate_per_second_with_1_mol_per_L_of_etchant": {"ωB97M-V": 1.6, "PBE0-D3(BJ)": 2.2, "r²SCAN-D4": 2.3, "LC-ωPBE-D3(BJ)": 1.5, "ωB97M-V in C-PCM": -1.0}}, {"celsius": 80, "barrier_by_ωB97M-V_kJ_per_mol": 65.3, "log10_of_the_rate_per_second_with_1_mol_per_L_of_etchant": {"ωB97M-V": 3.2, "PBE0-D3(BJ)": 3.7, "r²SCAN-D4": 3.8, "LC-ωPBE-D3(BJ)": 3.2, "ωB97M-V in C-PCM": 1.1}}], "net_reaction": {"about": "That bond's reaction with the neutral reagent, between separate molecules in the continuum with no explicit water, each at 1 mol/L but for water, which is pure. Against eight measured equilibria, ωB97M-V's net reactions are 28 kJ/mol (109%) too favourable for the four in which HF replaces a borate's OH, and 6 (47%) off on average for the rest. Against the NBS tables (Wagman et al., J. Phys. Chem. Ref. Data 11, Suppl. 2, 1982), ωB97M-V in SMD hydrates a lone HF 14 kJ/mol (43%) too weakly, and a water 4 kJ/mol (16%) too strongly, which by itself makes the side with HF too high.", "smiles": "F + [OH][Hf]([OH])([OH])[O][Hf]([OH])([OH])[OH] >> [OH][Hf]([OH])([OH])[F] + [OH][Hf]([OH])([OH])[OH]", "free_energy_at_25_C_kJ_per_mol": {"ωB97M-V": -49.7, "PBE0-D3(BJ)": -47.3, "r²SCAN-D4": -50.1, "LC-ωPBE-D3(BJ)": -52.9, "CCSD(T)": -40.8, "ωB97M-V in C-PCM": -46.7}, "energy_without_thermal_terms_by_ωB97M-V_kJ_per_mol": -29.5}, "starts_in_the_search": 10040, "series": ["M(OH)₃–OM(OH)₃, in which what changes is the element M", "Hf(OH)₃ bound to a metal through O, in which what changes is the group that leaves", "Hf(OH)₃–OHf(OH)₃ with each etchant"], "structures_ang": {"the separate cluster": ["O -1.800 1.002 2.934", "Hf -0.548 -0.175 1.911", "O -1.511 -1.560 0.855", "O 0.728 -0.978 3.224", "O 0.408 0.819 0.498", "Hf 0.603 0.547 -1.441", "O 2.437 0.015 -1.981", "O -0.698 -0.933 -1.832", "O 0.066 2.229 -2.377", "H -2.575 1.449 2.565", "H -1.360 -1.530 -0.115", "H 1.362 -1.684 3.034", "H 3.184 -0.222 -1.414", "H -0.691 -1.492 -2.621", "H 0.396 2.512 -3.241"], "the reactants' complex": ["O -0.331 -1.991 2.879", "Hf 0.452 -1.258 1.170", "O -0.392 -2.579 -0.103", "O 2.391 -1.365 1.777", "O -0.435 0.531 1.171", "Hf -1.036 1.832 -0.182", "O -2.556 2.977 0.453", "O 0.580 2.938 -0.632", "O -1.672 0.877 -1.791", "F -0.310 -1.247 -2.513", "O 1.432 -0.592 -0.856", "H -0.124 -2.823 3.324", "H -0.483 -2.298 -1.040", "H 3.133 -1.277 1.163", "H -2.644 3.350 1.342", "H 0.751 3.320 -1.504", "H -1.208 0.055 -2.113", "H 1.673 0.345 -0.928", "H 0.779 -0.795 -1.617"], "saddle 1": ["O -0.707 0.758 -2.619", "Hf -0.764 1.350 -0.676", "O 0.348 3.019 -0.911", "O -2.426 2.329 -0.031", "O 0.457 0.437 0.614", "Hf 1.526 -1.080 1.231", "O 3.030 -0.478 2.398", "O 2.368 -2.029 -0.325", "O 0.380 -2.313 2.320", "F -1.024 -2.612 0.117", "O -2.047 -0.480 -0.370", "H -0.244 1.303 -3.271", "H 1.282 3.154 -0.704", "H -2.446 3.296 -0.035", "H 3.190 0.429 2.696", "H 1.852 -2.424 -1.042", "H -0.321 -2.619 1.695", "H -1.618 -1.427 -0.173", "H -2.837 -0.612 -0.914"], "intermediate 1": ["O 2.704 1.040 1.034", "Hf 1.502 -0.599 0.862", "O 2.948 -1.873 0.250", "O 0.997 -1.688 2.504", "O 0.323 -0.754 -0.717", "Hf -1.303 -0.197 -1.725", "O -1.786 1.120 -0.166", "O -3.058 -1.213 -1.446", "O -1.161 1.357 -3.049", "F -0.966 -1.434 -3.304", "O -0.024 0.924 1.658", "H 3.647 0.955 0.834", "H 3.764 -2.071 0.730", "H 0.306 -1.376 3.105", "H -2.586 1.654 -0.072", "H -3.610 -0.981 -0.687", "H -1.237 2.258 -2.707", "H 0.320 1.792 1.917", "H -0.778 1.087 0.978"], "saddle 2": ["O -3.177 -0.976 1.024", "Hf -1.634 0.276 0.764", "O -0.435 -0.100 2.305", "O -2.190 2.180 1.126", "O -0.098 -0.300 -0.557", "Hf 1.951 -0.477 -0.701", "O 2.138 1.386 -1.503", "O 2.029 -0.753 1.329", "O 1.839 -2.077 -1.954", "F 3.980 -0.628 -0.804", "O -2.029 0.646 -1.449", "H -3.115 -1.825 1.483", "H 0.505 -0.344 2.116", "H -2.028 2.605 1.980", "H 1.331 1.897 -1.659", "H 2.864 -0.849 1.806", "H 0.968 -2.398 -2.226", "H -1.993 1.567 -1.749", "H -0.906 0.171 -1.332"], "intermediate 2": ["O -1.483 -1.268 1.192", "Hf -1.560 0.636 0.435", "O -0.181 1.902 1.165", "O -3.057 1.300 1.613", "O 0.024 -0.080 -0.931", "Hf 2.017 -0.716 -0.395", "O 2.245 -1.376 -2.301", "O 2.347 1.225 0.145", "O 1.218 -1.913 1.004", "F 3.888 -1.320 0.024", "O -2.608 1.039 -1.267", "H -2.006 -1.488 1.975", "H 0.749 1.784 0.866", "H -4.018 1.343 1.542", "H 1.525 -1.371 -2.947", "H 3.130 1.473 0.658", "H 0.251 -1.796 1.159", "H -2.192 1.001 -2.139", "H -0.291 -0.375 -1.797"], "saddle 3": ["O 2.711 3.242 0.133", "Hf 1.543 1.623 0.265", "O 0.442 1.694 1.924", "O 2.638 -0.035 0.306", "O 0.234 1.260 -1.198", "Hf -1.127 -1.190 -0.531", "O -0.844 -0.726 1.471", "O -2.312 -2.793 -0.304", "O -2.354 0.475 -0.687", "F -1.163 -1.319 -2.557", "O 0.833 -1.903 -0.545", "H 2.602 3.998 -0.460", "H -0.123 0.882 1.953", "H 2.089 -0.819 0.033", "H -0.302 -1.320 2.010", "H -2.594 -3.104 0.567", "H -2.715 0.875 0.116", "H -0.721 1.460 -1.131", "H 1.164 -2.298 -1.364"], "the products' complex": ["O 2.803 3.429 0.197", "Hf 1.525 1.888 0.088", "O 0.456 1.550 1.720", "O 2.522 0.215 -0.314", "O 0.223 2.148 -1.401", "Hf -1.177 -1.489 -0.438", "O -0.912 -0.786 1.495", "O -2.422 -2.966 0.176", "O -1.866 0.349 -1.011", "F -1.442 -2.163 -2.339", "O 0.821 -1.924 -0.595", "H 2.828 4.093 0.901", "H -0.076 0.708 1.723", "H 1.972 -0.601 -0.428", "H -0.710 -1.381 2.230", "H -2.695 -3.001 1.104", "H -2.405 0.857 -0.388", "H -0.551 1.534 -1.370", "H 1.106 -2.460 -1.350"]}, "run_times": ["search by a learned potential (OrbMol-v2) plus a model of solvation, 5 runs (4 to 19 atoms): 24 to 1,727 s each on 16 vCPUs (AMD EPYC, Intel Xeon).", "convergence of saddles, with the descents to their ends, by B3LYP-D4 in C-PCM water, in PySCF, 3 runs (19 atoms): 859 to 1,353 s each on 8 vCPUs (AMD EPYC, Intel Xeon).", "relaxation of the lowest candidates by B3LYP-D4 in C-PCM water, in PySCF, 5 runs (15 to 19 atoms): 427 to 805 s each on 8 vCPUs (AMD EPYC, Intel Xeon).", "vibrations by B3LYP-D4 in C-PCM water, in PySCF, 8 runs (15 to 19 atoms): 311 to 979 s each on 16 vCPUs (AMD EPYC, Intel Xeon).", "def2-TZVPD single points in PySCF, in four functionals in SMD water, and in ωB97M-V also in C-PCM and a vacuum, 12 runs (2 to 19 atoms): 11 to 831 s each on 4 vCPUs (AMD EPYC, Intel Xeon).", "search by a learned potential (OrbMol-v2) plus a model of solvation, 4 runs (2 to 9 atoms): 11 to 290 s each on 4 vCPUs (AMD EPYC).", "relaxation of the lowest candidates by B3LYP-D4 in C-PCM water, in PySCF, 4 runs (2 to 9 atoms): 12 to 189 s each on 4 vCPUs (AMD EPYC).", "vibrations by B3LYP-D4 in C-PCM water, in PySCF, 4 runs (2 to 9 atoms): 7 to 174 s each on 4 vCPUs (AMD EPYC)."]}